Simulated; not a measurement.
{"formula": "Pd4AuS", "space_group": "C2/c", "property": "relaxed structure and formation energy", "method": {"name": "r²SCAN", "program": "dft", "known_error": "On alloys and other crystals with few anions or none in our tests, it missed measured formation enthalpies by 0.05 eV per atom and volumes by 1.5% on average. Its competing phases and elements may have used any of our builds. Put on one zero, their energies agreed within 0.13 meV per atom in nine of ten, but about one magnetic run in fifty ended in another state."}, "notes": ["A learned potential took the relaxation's first steps, and DFT finished it. No distortion of lower symmetry was looked for, except any that an order of spins or orbitals brings, so the crystal may be unstable against one.", "The values with spin–orbit coupling rest on a further run, with no atom moved. All the others leave it out.", "The hull is built from a list of measured and predicted phases of these elements, in the same method. Most of those were relaxed by a learned potential and then loosely by DFT, which in a few left the potential's cell as it was.", "In our tests the cohesive energies of 22 transition metals missed by 0.4 eV per atom on average, and a compound carries its elements' errors in proportion.", "The states at the Fermi level are averaged over about 0.1 eV.", "A label such as Pd1 counts that element's sites, in the structure's order.", "The formation energy is relative to fcc Pd (ferromagnetic in r²SCAN, unlike the real metal; the moments lower that metal by about 10 meV per Pd atom), fcc Au and orthorhombic S₈.", "Our list of phases has no other structure of this formula, so none was compared."], "values": {"formation_energy_eV_per_atom": -0.136, "energy_above_hull_meV_per_atom": 81, "cohesive_energy_eV_per_atom": 3.93, "band_gap_eV": 0.0, "states_at_fermi_level_per_eV_per_atom": 0.52, "unenhanced_sommerfeld_coefficient_mJ_per_K2_per_mol_of_atoms": 1.23, "density_g_per_cm3": 11.34, "volume_Å3_per_atom": 15.98, "magnetic_order": "none", "formation_energy_with_spin_orbit_eV_per_atom": -0.135, "band_gap_with_spin_orbit_eV": 0.0, "states_at_fermi_level_with_spin_orbit_per_eV_per_atom": 0.53, "dimensions_of_bonding": 3, "is_polar": false, "nearest_neighbours_Å": {"Pd–S": 2.3, "Pd–Au": 2.76}, "neighbours": {"Pd1": "1 S at 2.30 Å, 6 Pd at 2.76 to 2.90 Å and 3 Au (1 at 2.82, 1 at 2.93 and 1 at 3.06 Å)", "Pd2": "2 S at 2.31 Å (111° apart), 2 Au at 2.76 and 2.88 Å and 5 Pd at 2.82 to 3.02 Å", "Au": "10 Pd at 2.76 to 3.06 Å and 2 Au at 2.95 Å [anticuboctahedron]", "S": "6 Pd (2 at 2.30 and 4 at 2.31 Å) [SPd₆ octahedron, angles 76 to 104°]"}, "lowest_mixture_of_other_formulas": [{"formula": "Pd3S", "space_group": "Cmcm", "share_of_atoms": 0.667, "formation_energy_eV_per_atom": -0.27, "structure_is_from": "the Materials Project"}, {"formula": "PdAu", "space_group": "I4_1/amd", "share_of_atoms": 0.333, "formation_energy_eV_per_atom": -0.111, "structure_is_from": "our own calculations"}], "energy_above_that_mixture_meV_per_atom": 81}, "structure": {"cell": {"a": 13.448, "b": 5.283, "c": 5.51, "beta": 101.48}, "sites": [["Pd", "8f", 0.0884, 0.086, 0.9376], ["Pd", "8f", 0.1762, 0.3826, 0.6047], ["Au", "4e", 0, 0.401, 0.25], ["S", "4c", 0.25, 0.25, 0]], "relaxed_in": "r²SCAN", "before_relaxation": {"source": "a calculated one from the Alexandria database", "space_group": "C2/c", "cell": {"a": 13.585, "b": 5.325, "c": 5.545, "beta": 101.5}, "sites": [["Pd", "8f", 0.0885, 0.0862, 0.9367], ["Pd", "8f", 0.1766, 0.3831, 0.6042], ["Au", "4e", 0, 0.4018, 0.25], ["S", "4c", 0.25, 0.25, 0]]}}, "notes_on_the_results": {"notes": ["No lower state came from starting with parallel spins."]}, "run_times": {"relaxation_and_ground_state": ["The learned potential PET-MAD, first guess at the structure, which DFT may not use (12 atoms): 14 s on 4 vCPUs (AMD EPYC).", "r²SCAN single point, 2 runs (12 atoms): 24 s (48 k-points, spin-polarised) and 35 s (192 k-points, light settings) on 4 vCPUs (Intel Xeon).", "r²SCAN single point, 3 runs (12 atoms): from 9 s to 12 s (both of those: 192 k-points, spin-polarised, light settings) on 16 vCPUs, summing to 32 s.", "r²SCAN relaxation, 2 runs (12 atoms): 18 s (480 k-points, 4 steps) and 55 s (243 k-points, 6 steps) on 16 vCPUs.", "r²SCAN single point with band energies (12 atoms, 240 k-points, bands at 341 k-points): 28 s on 16 vCPUs (Intel Xeon).", "r²SCAN single point with density of states (12 atoms, 120 k-points, 960-point k-mesh for the density of states): 24 s on 16 vCPUs (Intel Xeon).", "r²SCAN+SOC single point with density of states (12 atoms, 120 k-points, 960-point k-mesh for the density of states): 84 s on 16 vCPUs (Intel Xeon).", "Together these used 69 vCPU-minutes."]}}